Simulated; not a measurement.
{"formula": "Cu3Mo2O8(OH)2", "space_group": "P-1", "property": "magnetic ground state among collinear orders", "method": {"name": "r²SCAN", "program": "dft", "known_error": "On insulators without a U in our tests, it told rightly whether a magnet has a net moment or is an antiferromagnet in 124 of 135, missed measured ordered moments by 0.4 μB on average, and gave an order to 9 of 22 that really have none. Its competing phases and elements may have used one too. Put on one zero, their energies agreed within 0.13 meV per atom in nine of ten, but about one magnetic run in fifty ended in another state."}, "notes": ["The moments are spins alone, and a site's is that within a sphere whose radius is about 0.4 of its atom's shortest bond.", "A label such as Cu1 counts that element's sites, in the structure's order."], "caution": "Some of these results are doubtful; see the notes after them.", "structure": {"cell": {"a": 5.385, "b": 5.59, "c": 7.547, "alpha": 103.6, "beta": 106.34, "gamma": 97.33}, "sites": [["Cu", "1a", 0, 0, 0], ["Cu", "2i", 0.2216, 0.5862, 0.1925], ["Mo", "2i", 0.3203, 0.7789, 0.6922], ["O", "2i", 0.0371, 0.7924, 0.7708], ["O", "2i", 0.1079, 0.3196, 0.9413], ["O", "2i", 0.2248, 0.7619, 0.4457], ["O", "2i", 0.4354, 0.9516, 0.1723], ["O", "2i", 0.4423, 0.5068, 0.7299], ["H", "2i", 0.2308, 0.3168, 0.868]], "relaxed_in": "r²SCAN", "starting_structure": "a measured one from the Crystallography Open Database"}, "values": {"magnetic_order": "antiferromagnetic", "kind_of_order_is_decided_in_this_method": true, "net_moment_μB_per_formula_unit": 0.0, "site_moments_μB": {"Cu1": [0.69, -0.69], "Cu2": [0.69, -0.69], "O1": [0.05, -0.05], "O2": [0.03, -0.03], "O3": [0.04, -0.04], "O5": [0.06, -0.06]}, "list_of_orders": [{"order": "spins opposed in all of the Cu2–Cu2 pairs at 3.02 Å, none of the Cu1–Cu2 pairs at 3.16 Å, all at 3.20 Å, all of the Cu2–Cu2 pairs at 4.75 Å and none at 5.16 Å", "energy_meV_per_magnetic_atom": -1.2}, {"order": "spins opposed in all of the Cu2–Cu2 pairs at 3.02 Å, none of the Cu1–Cu2 pairs at 3.16 Å, all at 3.20 Å, none of the Cu2–Cu2 pairs at 4.75 Å and none at 5.16 Å", "energy_meV_per_magnetic_atom": -1.1}, {"order": "the ground state's order (spins opposed in all of the Cu2–Cu2 pairs at 3.02 Å, all of the Cu1–Cu2 pairs at 3.16 Å, none at 3.20 Å, all of the Cu2–Cu2 pairs at 4.75 Å and none at 5.16 Å)", "energy_meV_per_magnetic_atom": -1.0}, {"order": "parallel spins", "energy_meV_per_magnetic_atom": 0}]}, "ground_state": {"method": "r²SCAN", "program": "dft", "energy_above_hull_meV_per_atom": 0}, "notes_on_the_results": {"notes": ["By their coarse meshes of k-points, the list's energies can be several meV off.", "Spins are opposed in all of the Cu2–Cu2 pairs at 3.04 Å and in all of the Cu1–Cu2 pairs at 3.17 Å. The spins form alternating (0 1 −1) layers, 1.1 to 2.0 Å apart.", "This is the lowest state found from 18 collinear starts. The list's distances and energies, per Cu, are from rougher runs with fewer k-points, on the structure relaxed from parallel spins. With the two compared states relaxed and with the full k-points, this state lies 2.1 meV per Cu below parallel spins. The order that is lowest in the list has no final run to set against this one, so the pattern of the opposed spins is in doubt. The list leaves out further states, from −0.5 up.", "Without a U, the gap in r²SCAN of a compound with moments on an open d shell can be several times too narrow."]}}